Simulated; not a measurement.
{"formula": "Y4Au3In", "space_group": "P4/mmm", "property": "Mössbauer parameters", "of": {"nucleus": "197Au"}, "method": {"name": "r²SCAN", "program": "dft", "known_error": "Those of linear gold(I) were 11 to 38% too small, and those of square-planar gold(III) up to 1.9 mm/s off, most of all where the measured one is near zero."}, "notes": ["Spin–orbit coupling is left out, which can move the gradients at and beside Au and In. In our tests it moved some heavy elements' by next to nothing, and Bi's in Bi₂Se₃ by over half.", "The line was fitted to shifts from −1.47 to +2.45 mm/s, so one outside that range may be further off."], "caution": "Some of these results are doubtful; see the notes after them.", "structure": {"cell": {"a": 5.11, "c": 7.346}, "sites": [["Y", "4i", 0, 0.5, 0.2407], ["Au", "1a", 0, 0, 0], ["Au", "1b", 0, 0, 0.5], ["Au", "1c", 0.5, 0.5, 0], ["In", "1d", 0.5, 0.5, 0.5]], "relaxed_in": "r²SCAN", "starting_structure": "a calculated one from the Alexandria database"}, "values": {"sites": {"Au1": {"isomer_shift_mm_per_s": null, "quadrupole_splitting_mm_per_s": 0.29, "Vzz_1e21_V_per_m2": 2.73, "asymmetry": 0, "Vzz_axis": "along c"}, "Au2": {"isomer_shift_mm_per_s": null, "quadrupole_splitting_mm_per_s": 0.17}, "Au3": {"isomer_shift_mm_per_s": null, "quadrupole_splitting_mm_per_s": 0.23, "Vzz_1e21_V_per_m2": 2.21, "asymmetry": 0, "Vzz_axis": "along c"}}}, "ground_state": {"method": "r²SCAN", "program": "dft", "energy_above_hull_meV_per_atom": 57, "magnetic_order": "none"}, "notes_on_the_results": {"notes": ["The parameters are for atoms at rest. Velocities are for the γ ray of 77.3 keV. The splitting has the sign of eQVzz, for the ground level's tabulated quadrupole moment Q of +547 mb (Stone, IAEA, INDC(NDS)-0833, 2021). A site's number counts its element's sites in the structure's order.", "At Au1 the isomer shift comes out as +5.95 mm/s.", "At Au1, a coarser mesh of k-points changes the quadrupole splitting by 0.02 mm/s.", "At Au2 the isomer shift comes out as +4.79 mm/s.", "At Au2, a coarser mesh of k-points changes the quadrupole splitting by 0.07 mm/s.", "So its gradient, in 10²¹ V/m², isn't given as a value: Vzz = +1.60 along c and η = 0.", "At Au3 the isomer shift comes out as +5.79 mm/s.", "At Au3, a coarser mesh of k-points changes the quadrupole splitting by 0.03 mm/s.", "By Löwdin's projections in the DFT code, Au1's d orbitals hold 9.59 electrons, and dxy + dx²−y² − (dxz + dyz)/2 − dz² is 0.00, with z along the axis of Vzz; Au2's d orbitals hold 9.62 electrons, and dxy + dx²−y² − (dxz + dyz)/2 − dz² is +0.01, with z along the axis of Vzz; Au3's d orbitals hold 9.59 electrons, and dxy + dx²−y² − (dxz + dyz)/2 − dz² is −0.01, with z along the axis of Vzz. These counts move charge from anions to cations, so they compare only between sites with like neighbours, and to about 0.03 electron. A positive imbalance makes Vzz more positive, but uneven p orbitals, which aren't counted, often outweigh it.", "The isomer shift is against a source in Pt, from the density at the nucleus by a straight line that is fitted to the measured shifts of 12 sites. It misses those by nearly a fifth of their range, so the shift isn't given as a value."]}, "run_times": {"this_property": ["r²SCAN single point with electric field gradients (8 atoms, 2,016 k-points): 65 s on 4 vCPUs (Intel Xeon).", "r²SCAN single point with electric field gradients on a coarser k-mesh as a check (8 atoms, 972 k-points): 56 s on 4 vCPUs (Intel Xeon).", "r²SCAN single point (8 atoms, 490 k-points): 20 s on 4 vCPUs (AMD EPYC).", "Together these used 9.4 vCPU-minutes."]}}